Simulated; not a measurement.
{"reaction": "Si(OMe)3(OEt) → SiH(OMe)3 + MeCHO", "what": "β-Hydride elimination from OEt in ethoxytrimethoxysilane, in the gas", "ligands": {"OMe": "methoxo", "OEt": "ethoxo"}, "about": "Each species is calculated as one uncharged molecule in vacuum, in its lowest form found, whatever its form in a real solid, liquid or vapour. Molecules are chosen to fill series, and some have never been made.", "series": ["β-Hydride elimination from OEt in M(OMe)3(OEt), in the gas", "β-Hydride elimination from X in Si(OMe)3X, in the gas", "β-Hydride elimination from OEt in Si(OEt)Z3, in the gas"], "method": {"program": "The DFT code, in Gaussian basis sets, with all electrons and scalar relativity (X2C).", "structures": "Shapes, conformers and spins were searched with the learned potential OrbMol-v2. The lowest few of each spin were then relaxed in PBE0-D3(BJ), which also gave the harmonic vibrations. That used x2c-TZVPPall on C and H, and the energies' basis on other atoms.", "energies": "Single points on those structures, each with a search for lower electronic states, in x2c-TZVPPall (quadruple zeta from K on) with added diffuse functions, and with no counterpoise correction. Open shells are unrestricted, and so is a singlet where that lowers it. Each species has the spin that is lowest in ωB97M-V, which is the main method. ωB97M(2) is a double hybrid.", "CCSD(T)": "On restricted Hartree–Fock orbitals, in x2c-TZVPPall, plus MP2's change on going to x2c-QZVPPall with added diffuse functions. Hf to Hg instead have cc-pwCVTZ-PP and cc-pwCVQZ-PP, with core potentials. The valence is correlated, with any shells just under it, and the rest is frozen. It isn't extrapolated to a complete basis.", "thermal_terms": "An ideal gas at 1 bar, of rigid rotors with PBE0-D3(BJ)'s unscaled harmonic vibrations. The entropy of modes under about 100 cm⁻¹ is damped by Grimme's formula. Only one conformer counts, so entropies and free energies of floppy molecules are rough. All the methods share these terms, and the spin–orbit shift.", "charges_and_bond_orders": "Intrinsic charges and spin populations come from the DFT code's own form of intrinsic atomic orbitals, and bond orders are Wiberg–Mayer indices in similar orbitals.", "spin_orbit_coupling": "Only degenerate radicals' first-order lowering is counted, from their PBE0 orbitals, or for a free atom from the DFT code's built-in PBE atom."}, "check_against_measurements": "This kind of step is unchecked, as the check had no such case. On 16 measured enthalpies of reductive elimination (of H2, CH4, SiH4 or a halogen, mostly from groups 13 and 14), ωB97M-V is off by a mean of 11 kJ/mol (3.7%), and passes the marks that were set beforehand.", "check_of_the_search": "Of 139 random reactions that were searched again, with 2.5 times the effort and other random starts, 0 of 263 species and 2 of 32 saddles came out over 4 kJ/mol lower. The largest fall in a barrier was 41 kJ/mol (13%). The reaction enthalpies moved by a mean of 0.1 kJ/mol (0.04%). That leaves out 1 whose repeat hadn't ended.", "products_less_reactants": {"enthalpy_at_298_K_kJ_per_mol": {"ωB97M-V": 184.8, "PBE0-D3(BJ)": 185.7, "r²SCAN-D4": 185.3, "ωB97M(2)": 181.4, "CCSD(T)": 185.9}, "agreement": "The 5 values agree on its sign. They span 5 kJ/mol, or 2% of ωB97M-V's.", "its_parts_kJ_per_mol": {"ωB97M-V electronic energy": 203.3, "spin–orbit shift": 0.0, "PBE0-D3(BJ) zero-point energy": -20.6, "heating to 298 K": 2.1}, "PBE0-D3(BJ)_entropy_at_298_K_J_per_mol_K": 184, "ωB97M-V_Gibbs_energy_at_1_bar_kJ_per_mol": {"298 K": 130, "500 K": 91, "700 K": 52}, "D3(BJ)_dispersion's_part_of_PBE0's_value_kJ_per_mol": 12.3}, "barrier": {"path": "One step, in the reactant's spin, in which a hydrogen moves from the ligand's β carbon to the centre, through a four-membered ring. No other mechanism was searched, and one may be faster.", "search": "It's the lowest found in 40 tries with the learned potential OrbMol-v2, refined in PBE0-D3(BJ). Only the potential's own saddle, which lies close by, was followed downhill to both sides.", "check_against_measurements": "This reaction counts as unchecked, as the check had too few cases like it. A check on 9 measured activation energies (of β-hydride elimination from alkyls of B, Al and Ga, and of the decay of SiH4, Si2H6 and GeH4) missed its marks, as only 5 gave a saddle in PBE0. With ωB97M-V added for such saddles, 9 of the same cases give one, and ωB97M-V is off by a mean of 10 kJ/mol (6.3%), and most on Si2H6, whose saddle lies under its products. Its changes between like molecules are 83% off, and too few are clear for a verdict.", "from_the_separate_reactants_to_the_saddle_without_tunnelling": {"enthalpy_at_298_K_kJ_per_mol": {"ωB97M-V": 302.0, "PBE0-D3(BJ)": 292.5, "r²SCAN-D4": 286.0, "ωB97M(2)": 305.0, "CCSD(T)": 310.0}, "agreement": "The 5 values agree on its sign. They span 24 kJ/mol, or 8% of ωB97M-V's.", "its_parts_kJ_per_mol": {"ωB97M-V electronic energy": 317.1, "spin–orbit shift": 0.0, "PBE0-D3(BJ) zero-point energy": -13.1, "heating to 298 K": -2.0}, "PBE0-D3(BJ)_entropy_at_298_K_J_per_mol_K": -17, "ωB97M-V_Gibbs_energy_at_1_bar_kJ_per_mol": {"298 K": 307, "500 K": 309, "700 K": 310}, "D3(BJ)_dispersion's_part_of_PBE0's_value_kJ_per_mol": -2.7}, "saddle_in_PBE0-D3(BJ)": {"imaginary_wavenumber_cm⁻¹": 458, "breaking": [{"bond": "C–H", "length_Å": 1.493, "order": 0.35}, {"bond": "Si–O", "length_Å": 2.165, "order": 0.21}], "forming": [{"bond": "Si–H", "length_Å": 1.574, "order": 0.43}], "moving_hydrogen's_intrinsic_charge_e": -0.1, "centre's_intrinsic_charge_e": 1.69, "atoms_Å": "Si 0.000 0.000 0.000; C 2.404 -0.583 -1.031; O 1.005 -0.512 -1.193; H 2.828 0.405 -0.827; H 2.835 -0.964 -1.957; H 2.673 -1.260 -0.215; C 0.127 2.448 1.243; O 0.485 1.527 0.239; H 0.112 1.986 2.233; H -0.860 2.869 1.053; H 0.873 3.244 1.234; C -0.085 -1.094 2.530; O 0.203 -1.121 1.152; H -0.014 -2.116 2.905; H 0.647 -0.480 3.062; H -1.085 -0.702 2.716; C -3.114 -1.138 -0.252; C -2.333 0.141 -0.153; O -1.865 0.531 0.963; H -3.245 -1.457 -1.286; H -4.099 -0.935 0.179; H -2.637 -1.924 0.332; H -2.622 0.900 -0.903; H -1.179 -0.272 -1.006"}}, "rates": {"method": "Transition-state theory for this one path, with no tunnelling or recrossing. It's capped where the step or its reverse would outrun the collisions of hard spheres 5 Å across. It's the forward rate alone, in the high-pressure limit, so a small molecule at a reactor's pressure can be far slower, and a surface far faster. The rates aren't checked against measurements, and an error of 10 kJ/mol changes one 8-fold at 300 °C. The methods share their entropies, whose error can be tenfold too, and isn't in the spread.", "200 °C": {"log10_of_the_rate_per_s": {"ωB97M-V": -21.1, "PBE0-D3(BJ)": -20.0, "r²SCAN-D4": -19.3, "ωB97M(2)": -21.4, "CCSD(T)": -22.0}, "spread_across_methods_in_powers_of_ten": 2.7, "in_ωB97M-V": {"set_by": "the saddle", "ΔH_kJ_per_mol": 302, "log10_of_the_prefactor_of_exp(−ΔH/RT)_per_s": 12.2}}, "300 °C": {"log10_of_the_rate_per_s": {"ωB97M-V": -15.1, "PBE0-D3(BJ)": -14.2, "r²SCAN-D4": -13.6, "ωB97M(2)": -15.4, "CCSD(T)": -15.8}, "spread_across_methods_in_powers_of_ten": 2.2, "in_ωB97M-V": {"set_by": "the saddle", "ΔH_kJ_per_mol": 301, "log10_of_the_prefactor_of_exp(−ΔH/RT)_per_s": 12.4}}, "400 °C": {"log10_of_the_rate_per_s": {"ωB97M-V": -10.9, "PBE0-D3(BJ)": -10.2, "r²SCAN-D4": -9.7, "ωB97M(2)": -11.1, "CCSD(T)": -11.5}, "spread_across_methods_in_powers_of_ten": 1.9, "in_ωB97M-V": {"set_by": "the saddle", "ΔH_kJ_per_mol": 301, "log10_of_the_prefactor_of_exp(−ΔH/RT)_per_s": 12.5}}}, "species": [{"species": "Si(OMe)3(OEt)", "name": "ethoxytrimethoxysilane", "formula": "C5H14O4Si", "spin": "singlet", "starts_relaxed": {"by the learned potential": 40, "by DFT, until clearly higher": 3}, "in_PBE0-D3(BJ)": {"bonds_to_the_centre": [{"ligand": "OMe", "count": 3, "distances_Å": {"Si–O": 1.625}, "bond_order": 0.77, "relaxed_force_constant_N_per_m": 494, "ligand's_intrinsic_charge_e": -0.46}, {"ligand": "OEt", "count": 1, "distances_Å": {"Si–O": 1.623}, "bond_order": 0.78, "relaxed_force_constant_N_per_m": 498, "ligand's_intrinsic_charge_e": -0.45}], "angles_degrees": {"O–Si–O": [107, 114, 115]}, "centre's_charge_e": {"intrinsic": 1.82, "Bader": 3.27}, "dipole_moment_D": 0.21, "highest_filled_level_eV": -8.05, "orbital_gap_eV": 7.92, "zero_point_energy_kJ_per_mol": 526.6, "entropy_at_298_K_J_per_mol_K": 508, "strongest_harmonic_infrared_bands_[cm⁻¹,km/mol]": [[852, 112], [867, 139], [1153, 891], [1219, 282], [3028, 187]], "atoms_Å": "Si 0.000 0.000 0.000; C 2.229 -1.212 -0.866; O 0.939 -0.703 -1.124; H 2.604 -1.668 -1.783; H 2.204 -1.969 -0.078; H 2.916 -0.416 -0.565; C 0.490 2.618 -0.300; O 0.525 1.455 0.498; H -0.524 2.826 -0.650; H 1.148 2.523 -1.169; H 0.834 3.456 0.307; C -0.589 -0.651 2.534; O 0.017 -0.973 1.302; H -0.230 0.310 2.912; H -1.678 -0.607 2.438; H -0.334 -1.430 3.252; C -2.899 -1.726 -0.578; C -2.166 -0.730 -1.445; O -1.461 0.225 -0.671; H -3.471 -2.419 -1.198; H -3.592 -1.214 0.092; H -2.199 -2.305 0.027; H -2.872 -0.170 -2.063; H -1.472 -1.243 -2.119"}}, {"species": "SiH(OMe)3", "name": "trimethoxysilane", "formula": "C3H10O3Si", "spin": "singlet", "starts_relaxed": {"by the learned potential": 32, "by DFT, until clearly higher": 3}, "in_PBE0-D3(BJ)": {"bonds_to_the_centre": [{"ligand": "H", "count": 1, "distances_Å": {"Si–H": 1.477}, "bond_order": 0.85, "relaxed_force_constant_N_per_m": 290, "ligand's_intrinsic_charge_e": -0.2}, {"ligand": "OMe", "count": 2, "distances_Å": {"Si–O": 1.624}, "bond_order": 0.8, "relaxed_force_constant_N_per_m": 497, "ligand's_intrinsic_charge_e": -0.45}, {"ligand": "OMe", "count": 1, "distances_Å": {"Si–O": 1.636}, "bond_order": 0.75, "relaxed_force_constant_N_per_m": 469, "ligand's_intrinsic_charge_e": -0.47}], "angles_degrees": {"H–Si–O": [106, 110, 114], "O–Si–O": [106, 108, 113]}, "centre's_charge_e": {"intrinsic": 1.57, "Bader": 3.15}, "dipole_moment_D": 1.27, "highest_filled_level_eV": -8.22, "orbital_gap_eV": 8.08, "zero_point_energy_kJ_per_mol": 360.3, "entropy_at_298_K_J_per_mol_K": 430, "strongest_harmonic_infrared_bands_[cm⁻¹,km/mol]": [[875, 225], [897, 215], [1148, 541], [1218, 302], [3023, 134]], "atoms_Å": "Si 0.000 0.000 0.000; H 0.276 -0.875 -1.157; C 1.457 1.952 1.131; O 1.268 1.010 0.096; H 0.607 2.637 1.208; H 2.352 2.531 0.902; H 1.593 1.454 2.094; C -1.751 1.474 -1.395; O -1.428 0.768 -0.219; H -1.520 0.891 -2.294; H -1.207 2.421 -1.449; H -2.820 1.685 -1.387; C -1.235 -1.589 1.790; O -0.129 -0.802 1.408; H -1.082 -1.913 2.819; H -1.325 -2.478 1.158; H -2.165 -1.020 1.731"}}, {"species": "MeCHO", "name": "acetaldehyde", "formula": "C2H4O", "smiles": "CC=O", "spin": "singlet"}], "run_times": ["search over shapes, conformers and spins, with the learned potential OrbMol-v2, 3 runs (7 to 24 atoms): 18 to 134 s each on 4 vCPUs (AMD EPYC).", "PBE0-D3(BJ) relaxations and vibrations, in the DFT code, 2 runs (17 to 24 atoms): 52 to 182 s each on 8 vCPUs (AMD EPYC).", "single points in four functionals, with PBE0's charges and bond orders, in the DFT code, 3 runs (17 to 24 atoms): 43 to 140 s each on 8 vCPUs (AMD EPYC).", "PBE0-D3(BJ) relaxations and vibrations, in the DFT code (7 atoms): 23 s on 4 vCPUs (AMD EPYC).", "single points in four functionals, with PBE0's charges and bond orders, in the DFT code (7 atoms): 18 s on 4 vCPUs (AMD EPYC).", "CCSD(T) in a triple-zeta basis, and MP2 in a quadruple-zeta one, in the DFT code, 2 runs (24 atoms): 634 to 648 s each on 32 vCPUs (AMD EPYC).", "CCSD(T) in a triple-zeta basis, and MP2 in a quadruple-zeta one, in the DFT code (17 atoms): 108 s on 16 vCPUs (AMD EPYC).", "CCSD(T) in a triple-zeta basis, and MP2 in a quadruple-zeta one, in the DFT code (7 atoms): 10 s on 4 vCPUs (AMD EPYC).", "search for the saddle point, with the learned potential OrbMol-v2 (24 atoms): 763 s on 4 vCPUs (AMD EPYC).", "PBE0-D3(BJ) saddle search and vibrations, in the DFT code (24 atoms): 170 s on 8 vCPUs (AMD EPYC)."]}